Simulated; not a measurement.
{"formula": "ScAsO4", "space_group": "I4_1/amd", "property": "surface energy and band edges", "of": {"face": "(1 1 0)", "termination": "2 O, with ScAs at 0.89 Å beneath it as cut"}, "method": {"name": "r²SCAN on a slab, with HSE06 for the band edges that are marked so", "program": "dft", "known_error": "In our tests on ten faces, ionisation energies were on average 0.4 eV off in HSE06 and 0.8 in r²SCAN, and up to 1.1 and 1.7 too low (MgO), and seven faces' affinities 0.3 and 0.4 eV off on average, and up to 0.9 and 1.2; the surface energy is untested."}, "notes": ["The band edges are the crystal's own, and leave out the face's states in the gap.", "The cut breaks 13.7 Sc–O (2.15 Å) bonds per nm², for the two new faces together.", "The slab is bare and stoichiometric. A learned potential (PET-OMat) chose its cut and starting positions, from which r²SCAN relaxed it, with its middle held. A reconstruction may have been missed.", "The remaining notes are on the crystal's structure and ground state.", "The gap in r²SCAN is typically 20 to 30% too narrow, by our tests."], "values": {"surface_energy_J_per_m2": 0.97, "ionisation_energy_eV": 8.56, "electron_affinity_eV": 3.85, "ionisation_energy_hse06_eV": 9.44, "electron_affinity_hse06_eV": 3.44, "gap_at_face_eV": 4.41, "filled_surface_states_above_valence_top_eV": 0.29, "tensile_surface_stress_averaged_over_directions_N_per_m": 2.5, "outer_atoms_move_out_from_slab_middle_A": {"O": 0.06}}, "structure": {"origin_choice": 2, "cell": {"a": 6.725, "c": 6.119}, "sites": [["Sc", "4a", 0, 0.75, 0.125], ["As", "4b", 0, 0.25, 0.375], ["O", "16h", 0, 0.0631, 0.1918]], "relaxed_in": "r²SCAN", "starting_structure": "a calculated one from the Materials Project", "slab": {"atoms": 60, "thickness_A": 23.8, "surface_cell": {"a": 5.65, "b": 5.65, "gamma": 114.5}}}, "ground_state": {"method": "r²SCAN", "program": "dft", "energy_above_hull_meV_per_atom": 0, "magnetic_order": "none"}, "run_times": {"this_property": ["The learned potential PET-OMat, first guess at the structure, which DFT may not use (12 atoms): 13 s on 4 vCPUs (AMD EPYC).", "The learned potential PET-OMat, screening and relaxations of candidate slabs, 3 runs (at most 128 atoms): from 92 s (1 face) to 6.9 min (13 faces) on 16 vCPUs (AMD EPYC), summing to 10 min.", "r²SCAN relaxation in a fixed cell (48 atoms, 9 k-points, cell with vacuum, 5 steps): 34 s on 4 vCPUs (Intel Xeon Platinum 8488C).", "r²SCAN relaxation in a fixed cell, 5 runs (9 k-points, cell with vacuum): from 11 s (36 atoms, 6 steps) to 21 s (72 atoms, 4 steps) on 16 vCPUs (AMD EPYC), summing to 81 s.", "r²SCAN single point, 7 runs: from 6 s (12 atoms, 96 k-points) to 41 s (48 atoms, 12 k-points, cell with vacuum) on 4 vCPUs, summing to 2.1 min.", "r²SCAN single point, 5 runs (cell with vacuum): from 9 s (36 atoms, 16 k-points) to 33 s (60 atoms, 16 k-points) on 16 vCPUs (AMD EPYC), summing to 87 s.", "r²SCAN single point with band energies, 3 runs (cell with vacuum): from 32 s (60 atoms, 16 k-points, bands at 24 k-points) to 52 s (60 atoms, 16 k-points, bands at 38 k-points) on 16 vCPUs (AMD EPYC), summing to 2.1 min.", "r²SCAN single point with band energies, 2 runs (12 atoms, bands at 1 k-point): 6 s (32 k-points) and 6 s (45 k-points) on 4 vCPUs (AMD EPYC).", "HSE06 single point with band energies (12 atoms, 32 k-points, bands at 1 k-point): 16 s on 16 vCPUs (Intel Xeon).", "HSE06 single point, 3 runs (cell with vacuum): from 3.5 min to 4.0 min (both of those: 36 atoms, 9 k-points) on 16 vCPUs (AMD EPYC), summing to 11 min.", "Together these used 7.4 vCPU-hours.", "These runs were for 3 cuts of its faces together."]}}